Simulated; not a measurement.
{"series": "Adatoms on Ir(111) with a quarter monolayer of Cl", "what_changes": "the adatom", "about": "These values are gathered from the members' own records, and the series may have further members that aren't given here. A pair of members is compared in the methods that have both. The methods disagree on it if two put it in opposite orders, each by more than any stated margin, and it's otherwise too close to tell if one is within that margin. Signs are counted likewise. A percentage is null where the mean size is within the margin. Agreement between methods doesn't show that they're right.", "quantities": [{"quantity": "adsorption energy, in eV", "methods_and_checks": ["Plane-wave PAW in the DFT code. Sites and paths were searched on a learned potential that was corrected to each member's first method, and were converged in every semilocal one, while any hybrid's values are single points. An adsorption energy is from the clean slab and the free atom, and is negative where the atom binds. Against 26 measured adsorption energies of metal atoms, nearly all on metals, r²SCAN+rVV10's median error is 26% (0.53 eV; always guessing the measured median gives 15%), and it binds too strongly in 21. That misses our mark of 10%."], "members": [{"member": "Co", "note": "Its own record lists a doubt.", "PBEsol": -5.505, "r²SCAN+rVV10": -4.99, "RPBE": -4.482}, {"member": "Cu", "note": "Its own record lists a doubt, and the adatom is only metastable on the surface.", "PBEsol": -4.038, "r²SCAN+rVV10": -4.238, "RPBE": -3.384}, {"member": "Mo", "note": "Its own record lists a doubt, and the adatom is only metastable on the surface. A rearranged structure has an adsorption energy of -7.53 eV in PBEsol.", "PBEsol": -5.176, "r²SCAN+rVV10": -4.223, "RPBE": -4.094}, {"member": "Ru", "note": "Its own record lists a doubt, and the adatom is only metastable on the surface.", "PBEsol": -6.754, "r²SCAN+rVV10": -5.801, "RPBE": -5.462}, {"member": "W", "note": "Its own record lists a doubt, and the adatom is only metastable on the surface. A rearranged structure has an adsorption energy of -9.44 eV in PBEsol.", "PBEsol": -6.834, "r²SCAN+rVV10": -6.236, "RPBE": -5.857}, {"member": "Ir", "note": "Its own record lists a doubt, and the adatom is only metastable on the surface. A rearranged structure has an adsorption energy of -7.12 eV in PBEsol.", "PBEsol": -6.946, "r²SCAN+rVV10": -6.2}], "agreement": {"margin": 0.02, "all methods": {"on_each_member's_sign": {"agree": 6, "disagree": 0}, "on_each_pair's_order": {"agree": 13, "disagree": 1, "too_close_to_tell": 1}}, "r²SCAN+rVV10 against PBEsol": {"on_each_member's_sign": {"agree": 6, "disagree": 0}, "on_each_pair's_order": {"agree": 13, "disagree": 1, "too_close_to_tell": 1}, "mean_difference": 0.594, "mean_absolute_difference_as_percent_of_the_mean_size": 11.2, "mean_absolute_difference_in_changes_between_members_as_percent_of_their_mean_size": 34.8}, "RPBE against PBEsol": {"on_each_member's_sign": {"agree": 5, "disagree": 0}, "on_each_pair's_order": {"agree": 10, "disagree": 0}, "mean_difference": 1.01, "mean_absolute_difference_as_percent_of_the_mean_size": 17.8, "mean_absolute_difference_in_changes_between_members_as_percent_of_their_mean_size": 19.3}}}]}